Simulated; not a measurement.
{"formula": "HfPd2Al5", "space_group": "I4/mmm", "property": "electric field gradients and quadrupole couplings", "method": {"name": "r²SCAN", "program": "our DFT code", "known_error": "In our tests on 74 crystals, 83 quadrupole couplings of various elements lay typically 10% from the measured ones, and within 25% four times in five, though small ones can be far off."}, "notes": ["The gradients are for atoms at rest. Vzz is the tensor's principal value of largest size. A coupling is the size of eQVzz/h, for the isotope's tabulated quadrupole moment Q (Stone, IAEA, INDC(NDS)-0833, 2021). A site's number counts its element's sites in the structure's order.", "Spin–orbit coupling is left out, which can move the gradients at and beside Hf. In our tests it moved some heavy elements' by next to nothing, and Bi's in Bi₂Se₃ by over half.", "The gradient at Pd is what is left of large parts that cancel. In our repeats of gradients over 0.3 × 10²¹ V/m² that passed our other checks, our DFT code's and VASP's sizes differed by over a quarter at 3 of 36 sites of Pd and 12 of 55 of Pt."], "caution": "Some of these results are doubtful; see the notes after them.", "structure": {"cell": {"a": 4.075, "c": 15.003}, "sites": [["Hf", "2a", 0, 0, 0], ["Pd", "4e", 0, 0, 0.2387], ["Al", "2b", 0, 0, 0.5], ["Al", "8g", 0, 0.5, 0.1378]], "relaxed_in": "r²SCAN", "starting_structure": "a calculated one, made by putting other elements into a structure from the Materials Project or the Crystallography Open Database and relaxing it with the learned potential PET-OMat"}, "values": {"sites": {"Hf": {"Vzz_1e21_V_per_m2": -7.79, "asymmetry": 0.0, "isotope": "177Hf", "quadrupole_coupling_size_MHz": 635, "highest_NQR_line_MHz": 136}, "Pd": {"Vzz_1e21_V_per_m2": 0.83, "asymmetry": 0.0, "isotope": "105Pd", "quadrupole_coupling_size_MHz": 13.2, "highest_NQR_line_MHz": 3.97}, "Al1": {"Vzz_1e21_V_per_m2": 2.42, "asymmetry": 0.0, "Vzz_axis": "along c", "isotope": "27Al", "quadrupole_coupling_size_MHz": 8.58, "highest_NQR_line_MHz": 2.58}, "Al2": {"Vzz_1e21_V_per_m2": 2.01, "asymmetry": 0.29, "Vzz_axis": "at right angles to c", "isotope": "27Al", "quadrupole_coupling_size_MHz": 7.13, "highest_NQR_line_MHz": 2.1}}}, "ground_state": {"method": "r²SCAN", "program": "our DFT code", "energy_above_hull_meV_per_atom": 8, "magnetic_order": "none"}, "notes_on_the_results": {"notes": ["By Löwdin's projections, Al1's p orbital along the axis of Vzz holds 0.61 electrons, and the two across it 0.77 each on average; Al2's p orbital along the axis of Vzz holds 0.68 electrons, and the two across it 0.78 each on average. These counts move charge from anions to cations, so they compare only between sites with like neighbours, and to about 0.03 electron. In our tests an imbalance of under 0.2 electron followed the gradient poorly.", "At Hf and Pd, a coarser mesh of k-points may change the gradient by up to a quarter, or by 0.04 × 10²¹ V/m² where it is small."]}, "run_times": {"this_property": ["Our DFT code, r²SCAN single point with electric field gradients (8 atoms, 3,087 k-points): 10 s on 16 vCPUs (AMD EPYC).", "Our DFT code, r²SCAN single point with electric field gradients (8 atoms, 1,728 k-points): 20 s on 4 vCPUs (AMD EPYC).", "Our DFT code, r²SCAN single point (8 atoms, 800 k-points): 14 s on 4 vCPUs (AMD EPYC).", "Together these used 4.9 vCPU-minutes."]}}